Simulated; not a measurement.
{"series": "Permittivity and gap: rutile TiO₂ with 1 Ga for Ti in 8 formula units, made neutral, in the lowest arrangement found, stress-free", "what_changes": "what makes it neutral", "about": "These values are gathered from the members' own records, and the series may have further members that aren't given here. A pair of members is compared in the methods that have both. The methods disagree on it if two put it in opposite orders, each by more than any stated margin, and it's otherwise too close to tell if one is within that margin. Signs are counted likewise. A percentage is null where the mean size is within the margin. Agreement between methods doesn't show that they're right.", "quantities": [{"quantity": "1000 over the mean static permittivity", "methods_and_checks": ["DFT in VASP at 0 K, in small ordered cells, from structures that the learned potential PET-MAD proposed. Each functional has its own relaxations. A ferroelectric cell's permittivity is that of one frozen domain. So a dopant or strain that makes it more polar can lower it here, and yet raise it at room temperature, by bringing the Curie point nearer. No such permittivity has a check against measurements. Of the checks against measurements that bear on such cells, r²SCAN+rVV10 passed 1 and missed 3, as the members' records say. It missed the check of changes with doping and alloying. A doped cell is one arrangement in one shape of cell, either of which can decide the sign of a change. Undoped rutile TiO₂ is much too soft here. Its permittivity in r²SCAN+rVV10 is about 270 along a and 440 along c, against a measured 90 and 167 at room temperature, and 115 and 251 at 4 K (Samara and Peercy). So it probably turns polar too readily with strain or dopants. In PBEsol even the stress-free crystal distorts, by its vibration at (½, ½, ¼), which the real one doesn't."], "members": [{"member": "1 Cl for O", "note": "By formal charges, its ions' shifts give a polarisation in µC/cm² of 24.1 in r²SCAN+rVV10, 25.9 in PBEsol and 19.9 in the LDA. Its own record lists a doubt.", "r²SCAN+rVV10": 13.4, "PBEsol": 11.7, "LDA": 9.5}, {"member": "1 P for Ti", "note": "By formal charges, its ions' shifts give a polarisation in µC/cm² of 16.4 in r²SCAN+rVV10, 16 in PBEsol and 14.9 in the LDA. Its own record lists a doubt.", "r²SCAN+rVV10": 10.9, "PBEsol": 12.0, "LDA": 13.0}, {"member": "1 Sb for Ti", "note": "By formal charges, its ions' shifts give a polarisation in µC/cm² of 6.3 in r²SCAN+rVV10, 7.5 in PBEsol and 6.3 in the LDA. Its own record lists a doubt.", "r²SCAN+rVV10": 7.0, "PBEsol": 4.7, "LDA": 9.1}, {"member": "1 Ta for Ti", "note": "As the cell repeats, its added Ga and Ta atoms form endless rows of sites under 4.7 Å apart. By formal charges, its ions' shifts give a polarisation in µC/cm² of 6 in r²SCAN+rVV10, 6.6 in PBEsol and 5.9 in the LDA. Its own record lists a doubt.", "r²SCAN+rVV10": 7.7, "PBEsol": 6.5, "LDA": 8.3}, {"member": "1 V for Ti", "note": "By formal charges, its ions' shifts give a polarisation in µC/cm² of 13.6 in r²SCAN+rVV10, 13.9 in PBEsol and 13.4 in the LDA. Its own record lists a doubt.", "r²SCAN+rVV10": 16.2, "PBEsol": 15.3, "LDA": 15.1}, {"member": "1 interstitial H", "note": "By formal charges, its ions' shifts give a polarisation in µC/cm² of 11.1 in r²SCAN+rVV10, 12.4 in PBEsol and 9.7 in the LDA. Its own record lists a doubt.", "r²SCAN+rVV10": 7.6, "LDA": 8.8}, {"member": "1 interstitial Li", "note": "As the cell repeats, its added Ga and Li atoms form endless rows of sites under 4.7 Å apart. Its own record lists a doubt.", "r²SCAN+rVV10": 6.2, "LDA": 9.4}]}, {"quantity": "the permittivity between fields of ±1 MV/cm along the most polarisable axis", "methods_and_checks": ["DFT in VASP at 0 K, in small ordered cells, from structures that the learned potential PET-MAD proposed. Each functional has its own relaxations. Of the checks against measurements that bear on such cells, r²SCAN+rVV10 passed none and missed 1, as the members' records say. A doped cell is one arrangement in one shape of cell, either of which can decide the sign of a change."], "members": [{"member": "1 Cl for O", "note": "Its own record lists a doubt.", "r²SCAN+rVV10": 64.7, "PBEsol": 71.9, "LDA": 81.4}, {"member": "1 P for Ti", "note": "The field switches it in PBEsol. Its own record lists a doubt.", "r²SCAN+rVV10": 85.5, "PBEsol": 102.0, "LDA": 82.4}, {"member": "1 Sb for Ti", "note": "Its own record lists a doubt.", "r²SCAN+rVV10": 122.0, "PBEsol": 147.0, "LDA": 101.0}, {"member": "1 Ta for Ti", "note": "As the cell repeats, its added Ga and Ta atoms form endless rows of sites under 4.7 Å apart. The field switches it in r²SCAN+rVV10 and the LDA. Its own record lists a doubt.", "r²SCAN+rVV10": 178.0, "PBEsol": 154.0, "LDA": 161.0}, {"member": "1 V for Ti", "note": "Its own record lists a doubt.", "r²SCAN+rVV10": 67.2, "PBEsol": 74.5, "LDA": 71.2}, {"member": "1 interstitial H", "note": "Its own record lists a doubt.", "r²SCAN+rVV10": 122.0, "PBEsol": 137.0, "LDA": 108.0}, {"member": "1 interstitial Li", "note": "As the cell repeats, its added Ga and Li atoms form endless rows of sites under 4.7 Å apart. Its own record lists a doubt.", "r²SCAN+rVV10": 134.0, "PBEsol": 157.0, "LDA": 113.0}], "agreement": {"margin": 4.6, "all methods": {"on_each_member's_sign": {"agree": 7, "disagree": 0}, "on_each_pair's_order": {"agree": 17, "disagree": 1, "too_close_to_tell": 3}}, "PBEsol against r²SCAN+rVV10": {"on_each_member's_sign": {"agree": 7, "disagree": 0}, "on_each_pair's_order": {"agree": 18, "disagree": 0, "too_close_to_tell": 3}, "mean_difference": 10.0, "mean_absolute_difference_as_percent_of_the_mean_size": 15.3, "mean_absolute_difference_in_changes_between_members_as_percent_of_their_mean_size": 36.8}, "LDA against r²SCAN+rVV10": {"on_each_member's_sign": {"agree": 7, "disagree": 0}, "on_each_pair's_order": {"agree": 18, "disagree": 0, "too_close_to_tell": 3}, "mean_difference": -7.91, "mean_absolute_difference_as_percent_of_the_mean_size": 12.5, "mean_absolute_difference_in_changes_between_members_as_percent_of_their_mean_size": 34.7}}}, {"quantity": "the gap, in eV", "methods_and_checks": ["DFT in VASP at 0 K, in small ordered cells, from structures that the learned potential PET-MAD proposed. Each functional has its own relaxations, but for the hybrids and any G₀W₀, which are on the r²SCAN+rVV10 structures. Of the checks against measurements that bear on such cells, HSE06 passed 1 and missed none, as the members' records say. A doped cell is one arrangement in one shape of cell, either of which can decide the sign of a change."], "members": [{"member": "1 Cl for O", "note": "Its own record lists a doubt.", "r²SCAN+rVV10": 2.5, "PBEsol": 2.16, "LDA": 1.99, "HSE06": 3.68, "dielectric-dependent hybrid": 3.49}, {"member": "1 P for Ti", "note": "Its own record lists a doubt.", "r²SCAN+rVV10": 2.42, "PBEsol": 2.07, "LDA": 2.02, "HSE06": 3.65, "dielectric-dependent hybrid": 3.46}, {"member": "1 Sb for Ti", "note": "Its own record lists a doubt.", "r²SCAN+rVV10": 2.24, "PBEsol": 1.79, "LDA": 1.78, "HSE06": 3.45, "dielectric-dependent hybrid": 3.22}, {"member": "1 Ta for Ti", "note": "As the cell repeats, its added Ga and Ta atoms form endless rows of sites under 4.7 Å apart. Its own record lists a doubt.", "r²SCAN+rVV10": 2.37, "PBEsol": 2.0, "LDA": 1.95, "HSE06": 3.6, "dielectric-dependent hybrid": 3.34}, {"member": "1 V for Ti", "note": "Its own record lists a doubt.", "r²SCAN+rVV10": 2.0, "PBEsol": 1.75, "LDA": 1.66, "HSE06": 3.12, "dielectric-dependent hybrid": 2.93}, {"member": "1 interstitial H", "note": "Its own record lists a doubt.", "r²SCAN+rVV10": 2.53, "PBEsol": 2.18, "LDA": 2.18, "HSE06": 3.74, "dielectric-dependent hybrid": 3.48}, {"member": "1 interstitial Li", "note": "As the cell repeats, its added Ga and Li atoms form endless rows of sites under 4.7 Å apart. Its own record lists a doubt.", "r²SCAN+rVV10": 2.48, "PBEsol": 2.11, "LDA": 2.09, "HSE06": 3.69, "dielectric-dependent hybrid": 3.43}], "agreement": {"margin": 0.02, "all methods": {"on_each_member's_sign": {"agree": 7, "disagree": 0}, "on_each_pair's_order": {"agree": 16, "disagree": 3, "too_close_to_tell": 2}}, "PBEsol against r²SCAN+rVV10": {"on_each_member's_sign": {"agree": 7, "disagree": 0}, "on_each_pair's_order": {"agree": 19, "disagree": 0, "too_close_to_tell": 2}, "mean_difference": -0.354, "mean_absolute_difference_as_percent_of_the_mean_size": 15.0, "mean_absolute_difference_in_changes_between_members_as_percent_of_their_mean_size": 30.6}, "LDA against r²SCAN+rVV10": {"on_each_member's_sign": {"agree": 7, "disagree": 0}, "on_each_pair's_order": {"agree": 19, "disagree": 1, "too_close_to_tell": 1}, "mean_difference": -0.41, "mean_absolute_difference_as_percent_of_the_mean_size": 17.4, "mean_absolute_difference_in_changes_between_members_as_percent_of_their_mean_size": 34.2}, "HSE06 against r²SCAN+rVV10": {"on_each_member's_sign": {"agree": 7, "disagree": 0}, "on_each_pair's_order": {"agree": 20, "disagree": 0, "too_close_to_tell": 1}, "mean_difference": 1.2, "mean_absolute_difference_as_percent_of_the_mean_size": 50.7, "mean_absolute_difference_in_changes_between_members_as_percent_of_their_mean_size": 19.4}, "dielectric-dependent hybrid against r²SCAN+rVV10": {"on_each_member's_sign": {"agree": 7, "disagree": 0}, "on_each_pair's_order": {"agree": 17, "disagree": 1, "too_close_to_tell": 3}, "mean_difference": 0.973, "mean_absolute_difference_as_percent_of_the_mean_size": 41.2, "mean_absolute_difference_in_changes_between_members_as_percent_of_their_mean_size": 19.8}}}]}